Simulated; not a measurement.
{"series": "A molecule parts over two of the surface's atoms (the proton's relay: none; the surface: amorphous Al₂O₃ with 7.2 F per nm²; the site: 1; the cation's halogens: F₂; the atoms to which its halves are drawn: Al and O)", "what_changes": "the etchant", "about": "These values are gathered from the members' own records, and the series may have further members that aren't given here. A pair of members is compared in the methods that have both. The methods disagree on it if two put it in opposite orders, each by more than any stated margin, and it's otherwise too close to tell if one is within that margin. Signs are counted likewise. A percentage is null where the mean size is within the margin. Agreement between methods doesn't show that they're right.", "quantities": [{"quantity": "the barrier from the lowest earlier minimum on the surface to the saddle, in eV", "methods_and_checks": ["Plane-wave PAW DFT on slabs in VASP 6.6.1, with no zero-point terms. A learned potential proposed the structures, r²SCAN+rVV10 converged them, and any other method is a single point on those. This sort of step hasn't been checked against measurements. Where 17 saddles from the same search were set against experiments, mostly for small molecules on silicon and metals, r²SCAN+rVV10's energy from the gas was off by 0.38 eV on average (70% of their mean size), and too low in 16. These checks, and any counts of repeated searches, are from calculations in our DFT code, another code. The quickest 26 of 28 steps that were searched afresh in both codes had the same sort of outcome, though in one a search found only a part of the path. Their r²SCAN+rVV10 barriers and other energies differed by a mean 0.018 eV (under 2%), and by at most 0.05 eV but for two reaction energies (0.13 and 0.28 eV), whose searches probably found different products. The other 2 weren't compared. RPBE has no dispersion term, so can put a state that dispersion binds, as it does a large adsorbed molecule, far too high. The methods' agreement is therefore also counted without it."], "members": [{"member": "HCl", "note": "Its own record lists a doubt. Its path leads to *AlF₂–Cl + H (on 1 O), in a form 1.29 eV above the lowest product found in r²SCAN+rVV10. The barrier to that one wasn't calculated.", "r²SCAN+rVV10": 0.83, "HSE06-D3(BJ)": 0.88, "rev-vdW-DF2": 0.84, "RPBE": 1.08}, {"member": "HF", "note": "Its own record lists a doubt. Its path leads to *AlF₂–F + H (on 1 O), in a form 0.99 eV above the lowest product found in r²SCAN+rVV10. The barrier to that one wasn't calculated.", "r²SCAN+rVV10": 0.91, "HSE06-D3(BJ)": 0.98, "rev-vdW-DF2": 0.94, "RPBE": 1.07}], "agreement": {"margin": 0.03, "all methods but RPBE": {"on_each_member's_sign": {"agree": 2, "disagree": 0}, "on_each_pair's_order": {"agree": 1, "disagree": 0}}, "all methods": {"on_each_member's_sign": {"agree": 2, "disagree": 0}, "on_each_pair's_order": {"agree": 0, "disagree": 0, "too_close_to_tell": 1}}, "HSE06-D3(BJ) against r²SCAN+rVV10": {"on_each_member's_sign": {"agree": 2, "disagree": 0}, "on_each_pair's_order": {"agree": 1, "disagree": 0}, "mean_difference": 0.06, "mean_absolute_difference_as_percent_of_the_mean_size": 6.9, "mean_absolute_difference_in_changes_between_members_as_percent_of_their_mean_size": 25.0}, "rev-vdW-DF2 against r²SCAN+rVV10": {"on_each_member's_sign": {"agree": 2, "disagree": 0}, "on_each_pair's_order": {"agree": 1, "disagree": 0}, "mean_difference": 0.02, "mean_absolute_difference_as_percent_of_the_mean_size": 2.3, "mean_absolute_difference_in_changes_between_members_as_percent_of_their_mean_size": 25.0}, "RPBE against r²SCAN+rVV10": {"on_each_member's_sign": {"agree": 2, "disagree": 0}, "on_each_pair's_order": {"agree": 0, "disagree": 0, "too_close_to_tell": 1}, "mean_difference": 0.205, "mean_absolute_difference_as_percent_of_the_mean_size": 23.6, "mean_absolute_difference_in_changes_between_members_as_percent_of_their_mean_size": 112.5}}}, {"quantity": "the largest rise on the whole way from the reactants to the products, any desorption included, in eV", "methods_and_checks": ["Plane-wave PAW DFT on slabs in VASP 6.6.1, with no zero-point terms. A learned potential proposed the structures, r²SCAN+rVV10 converged them, and any other method is a single point on those. This sort of step hasn't been checked against measurements. Where 17 saddles from the same search were set against experiments, mostly for small molecules on silicon and metals, r²SCAN+rVV10's energy from the gas was off by 0.38 eV on average (70% of their mean size), and too low in 16. These checks, and any counts of repeated searches, are from calculations in our DFT code, another code. The quickest 26 of 28 steps that were searched afresh in both codes had the same sort of outcome, though in one a search found only a part of the path. Their r²SCAN+rVV10 barriers and other energies differed by a mean 0.018 eV (under 2%), and by at most 0.05 eV but for two reaction energies (0.13 and 0.28 eV), whose searches probably found different products. The other 2 weren't compared. RPBE has no dispersion term, so can put a state that dispersion binds, as it does a large adsorbed molecule, far too high. The methods' agreement is therefore also counted without it."], "members": [{"member": "HCl", "note": "Its own record lists a doubt. Its path leads to *AlF₂–Cl + H (on 1 O), in a form 1.29 eV above the lowest product found in r²SCAN+rVV10. The barrier to that one wasn't calculated.", "r²SCAN+rVV10": 0.83, "HSE06-D3(BJ)": 0.88, "rev-vdW-DF2": 0.84, "RPBE": 1.08}, {"member": "HF", "note": "Its own record lists a doubt. Its path leads to *AlF₂–F + H (on 1 O), in a form 0.99 eV above the lowest product found in r²SCAN+rVV10. The barrier to that one wasn't calculated.", "r²SCAN+rVV10": 0.91, "HSE06-D3(BJ)": 0.98, "rev-vdW-DF2": 0.94, "RPBE": 1.07}], "agreement": {"margin": 0.03, "all methods but RPBE": {"on_each_member's_sign": {"agree": 2, "disagree": 0}, "on_each_pair's_order": {"agree": 1, "disagree": 0}}, "all methods": {"on_each_member's_sign": {"agree": 2, "disagree": 0}, "on_each_pair's_order": {"agree": 0, "disagree": 0, "too_close_to_tell": 1}}, "HSE06-D3(BJ) against r²SCAN+rVV10": {"on_each_member's_sign": {"agree": 2, "disagree": 0}, "on_each_pair's_order": {"agree": 1, "disagree": 0}, "mean_difference": 0.06, "mean_absolute_difference_as_percent_of_the_mean_size": 6.9, "mean_absolute_difference_in_changes_between_members_as_percent_of_their_mean_size": 25.0}, "rev-vdW-DF2 against r²SCAN+rVV10": {"on_each_member's_sign": {"agree": 2, "disagree": 0}, "on_each_pair's_order": {"agree": 1, "disagree": 0}, "mean_difference": 0.02, "mean_absolute_difference_as_percent_of_the_mean_size": 2.3, "mean_absolute_difference_in_changes_between_members_as_percent_of_their_mean_size": 25.0}, "RPBE against r²SCAN+rVV10": {"on_each_member's_sign": {"agree": 2, "disagree": 0}, "on_each_pair's_order": {"agree": 0, "disagree": 0, "too_close_to_tell": 1}, "mean_difference": 0.205, "mean_absolute_difference_as_percent_of_the_mean_size": 23.6, "mean_absolute_difference_in_changes_between_members_as_percent_of_their_mean_size": 112.5}}}, {"quantity": "the saddle's energy from the gas, in eV", "methods_and_checks": ["Plane-wave PAW DFT on slabs in VASP 6.6.1, with no zero-point terms. A learned potential proposed the structures, r²SCAN+rVV10 converged them, and any other method is a single point on those. This sort of step hasn't been checked against measurements. Where 17 saddles from the same search were set against experiments, mostly for small molecules on silicon and metals, r²SCAN+rVV10's energy from the gas was off by 0.38 eV on average (70% of their mean size), and too low in 16. These checks, and any counts of repeated searches, are from calculations in our DFT code, another code. The quickest 26 of 28 steps that were searched afresh in both codes had the same sort of outcome, though in one a search found only a part of the path. Their r²SCAN+rVV10 barriers and other energies differed by a mean 0.018 eV (under 2%), and by at most 0.05 eV but for two reaction energies (0.13 and 0.28 eV), whose searches probably found different products. The other 2 weren't compared. RPBE has no dispersion term, so can put a state that dispersion binds, as it does a large adsorbed molecule, far too high. The methods' agreement is therefore also counted without it."], "members": [{"member": "HCl", "note": "Its own record lists a doubt. Its path leads to *AlF₂–Cl + H (on 1 O), in a form 1.29 eV above the lowest product found in r²SCAN+rVV10. The barrier to that one wasn't calculated.", "r²SCAN+rVV10": 0.15, "HSE06-D3(BJ)": 0.21, "rev-vdW-DF2": 0.21, "RPBE": 0.81}, {"member": "HF", "note": "Its own record lists a doubt. Its path leads to *AlF₂–F + H (on 1 O), in a form 0.99 eV above the lowest product found in r²SCAN+rVV10. The barrier to that one wasn't calculated.", "r²SCAN+rVV10": -0.1, "HSE06-D3(BJ)": 0.08, "rev-vdW-DF2": 0.02, "RPBE": 0.45}], "agreement": {"margin": 0.03, "all methods but RPBE": {"on_each_member's_sign": {"agree": 1, "disagree": 1}, "on_each_pair's_order": {"agree": 1, "disagree": 0}}, "all methods": {"on_each_member's_sign": {"agree": 1, "disagree": 1}, "on_each_pair's_order": {"agree": 1, "disagree": 0}}, "HSE06-D3(BJ) against r²SCAN+rVV10": {"on_each_member's_sign": {"agree": 1, "disagree": 1}, "on_each_pair's_order": {"agree": 1, "disagree": 0}, "mean_difference": 0.12, "mean_absolute_difference_as_percent_of_the_mean_size": 96.0, "mean_absolute_difference_in_changes_between_members_as_percent_of_their_mean_size": 48.0}, "rev-vdW-DF2 against r²SCAN+rVV10": {"on_each_member's_sign": {"agree": 1, "disagree": 0, "too_close_to_tell": 1}, "on_each_pair's_order": {"agree": 1, "disagree": 0}, "mean_difference": 0.09, "mean_absolute_difference_as_percent_of_the_mean_size": 72.0, "mean_absolute_difference_in_changes_between_members_as_percent_of_their_mean_size": 24.0}, "RPBE against r²SCAN+rVV10": {"on_each_member's_sign": {"agree": 1, "disagree": 1}, "on_each_pair's_order": {"agree": 1, "disagree": 0}, "mean_difference": 0.605, "mean_absolute_difference_as_percent_of_the_mean_size": 484.0, "mean_absolute_difference_in_changes_between_members_as_percent_of_their_mean_size": 44.0}}}, {"quantity": "the adsorption energy, in eV", "methods_and_checks": ["Plane-wave PAW DFT on slabs in VASP 6.6.1, with no zero-point terms. A learned potential proposed the structures, r²SCAN+rVV10 converged them, and any other method is a single point on those. This sort of step hasn't been checked against measurements. Where 17 saddles from the same search were set against experiments, mostly for small molecules on silicon and metals, r²SCAN+rVV10's energy from the gas was off by 0.38 eV on average (70% of their mean size), and too low in 16. These checks, and any counts of repeated searches, are from calculations in our DFT code, another code. The quickest 26 of 28 steps that were searched afresh in both codes had the same sort of outcome, though in one a search found only a part of the path. Their r²SCAN+rVV10 barriers and other energies differed by a mean 0.018 eV (under 2%), and by at most 0.05 eV but for two reaction energies (0.13 and 0.28 eV), whose searches probably found different products. The other 2 weren't compared. RPBE has no dispersion term, so can put a state that dispersion binds, as it does a large adsorbed molecule, far too high. The methods' agreement is therefore also counted without it."], "members": [{"member": "HCl", "note": "Its own record lists a doubt.", "r²SCAN+rVV10": -0.68, "HSE06-D3(BJ)": -0.67, "rev-vdW-DF2": -0.64, "RPBE": -0.28}, {"member": "HF", "note": "Its own record lists a doubt.", "r²SCAN+rVV10": -1.01, "HSE06-D3(BJ)": -0.9, "rev-vdW-DF2": -0.92, "RPBE": -0.62}], "agreement": {"margin": 0.03, "all methods but RPBE": {"on_each_member's_sign": {"agree": 2, "disagree": 0}, "on_each_pair's_order": {"agree": 1, "disagree": 0}}, "all methods": {"on_each_member's_sign": {"agree": 2, "disagree": 0}, "on_each_pair's_order": {"agree": 1, "disagree": 0}}, "HSE06-D3(BJ) against r²SCAN+rVV10": {"on_each_member's_sign": {"agree": 2, "disagree": 0}, "on_each_pair's_order": {"agree": 1, "disagree": 0}, "mean_difference": 0.06, "mean_absolute_difference_as_percent_of_the_mean_size": 7.1, "mean_absolute_difference_in_changes_between_members_as_percent_of_their_mean_size": 30.3}, "rev-vdW-DF2 against r²SCAN+rVV10": {"on_each_member's_sign": {"agree": 2, "disagree": 0}, "on_each_pair's_order": {"agree": 1, "disagree": 0}, "mean_difference": 0.065, "mean_absolute_difference_as_percent_of_the_mean_size": 7.7, "mean_absolute_difference_in_changes_between_members_as_percent_of_their_mean_size": 15.2}, "RPBE against r²SCAN+rVV10": {"on_each_member's_sign": {"agree": 2, "disagree": 0}, "on_each_pair's_order": {"agree": 1, "disagree": 0}, "mean_difference": 0.395, "mean_absolute_difference_as_percent_of_the_mean_size": 46.7, "mean_absolute_difference_in_changes_between_members_as_percent_of_their_mean_size": 3.0}}}, {"quantity": "the reaction energy, in eV", "methods_and_checks": ["Plane-wave PAW DFT on slabs in VASP 6.6.1, with no zero-point terms. A learned potential proposed the structures, r²SCAN+rVV10 converged them, and any other method is a single point on those. This sort of step hasn't been checked against measurements. Where 17 saddles from the same search were set against experiments, mostly for small molecules on silicon and metals, r²SCAN+rVV10's energy from the gas was off by 0.38 eV on average (70% of their mean size), and too low in 16. These checks, and any counts of repeated searches, are from calculations in our DFT code, another code. The quickest 26 of 28 steps that were searched afresh in both codes had the same sort of outcome, though in one a search found only a part of the path. Their r²SCAN+rVV10 barriers and other energies differed by a mean 0.018 eV (under 2%), and by at most 0.05 eV but for two reaction energies (0.13 and 0.28 eV), whose searches probably found different products. The other 2 weren't compared. RPBE has no dispersion term, so can put a state that dispersion binds, as it does a large adsorbed molecule, far too high. The methods' agreement is therefore also counted without it."], "members": [{"member": "HCl", "note": "Its own record lists a doubt. Its path ends as *AlF₂–Cl + H (on 1 O). It's to the lowest product found, which is at another bond or site than the path. The path's own is -0.28 eV in r²SCAN+rVV10. The lowest product also has Al89–F102 formed, and Al75–O77 and Al84–F100 parted, which its energy includes.", "r²SCAN+rVV10": -1.57, "HSE06-D3(BJ)": -1.59, "rev-vdW-DF2": -1.45, "RPBE": -1.37}, {"member": "HF", "note": "Its own record lists a doubt. Its path ends as *AlF₂–F + H (on 1 O). It's to the lowest product found. The path's own is -1.10 eV in r²SCAN+rVV10. The lowest product also has Al63–F102 and Al75–F101 formed, and Al75–O90 and Al84–F100 parted, which its energy includes.", "r²SCAN+rVV10": -2.09, "HSE06-D3(BJ)": -1.94, "rev-vdW-DF2": -1.85, "RPBE": -1.48}], "agreement": {"margin": 0.03, "all methods but RPBE": {"on_each_member's_sign": {"agree": 2, "disagree": 0}, "on_each_pair's_order": {"agree": 1, "disagree": 0}}, "all methods": {"on_each_member's_sign": {"agree": 2, "disagree": 0}, "on_each_pair's_order": {"agree": 1, "disagree": 0}}, "HSE06-D3(BJ) against r²SCAN+rVV10": {"on_each_member's_sign": {"agree": 2, "disagree": 0}, "on_each_pair's_order": {"agree": 1, "disagree": 0}, "mean_difference": 0.065, "mean_absolute_difference_as_percent_of_the_mean_size": 4.6, "mean_absolute_difference_in_changes_between_members_as_percent_of_their_mean_size": 32.7}, "rev-vdW-DF2 against r²SCAN+rVV10": {"on_each_member's_sign": {"agree": 2, "disagree": 0}, "on_each_pair's_order": {"agree": 1, "disagree": 0}, "mean_difference": 0.18, "mean_absolute_difference_as_percent_of_the_mean_size": 9.8, "mean_absolute_difference_in_changes_between_members_as_percent_of_their_mean_size": 23.1}, "RPBE against r²SCAN+rVV10": {"on_each_member's_sign": {"agree": 2, "disagree": 0}, "on_each_pair's_order": {"agree": 1, "disagree": 0}, "mean_difference": 0.405, "mean_absolute_difference_as_percent_of_the_mean_size": 22.1, "mean_absolute_difference_in_changes_between_members_as_percent_of_their_mean_size": 78.8}}}]}